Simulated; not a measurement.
{"formula": "SrGeV2O8", "space_group": "P-3", "property": "band gap", "method": {"name": "HSE06, without phonons or spin–orbit coupling, but for the values that name the coupling", "program": "dft"}, "notes": ["HSE06's band edges were sought on its k-mesh, at points where the ground state's bands lie at or near their edges, and where its own levels pointed to a narrower gap. So a place that symmetry doesn't fix is usually taken from those bands, and is only rough.", "Coordinates of k are in the reciprocal axes of the conventional cell."], "caution": "The crystal's structure or ground state is in some doubt; see the notes after the results.", "values": {"band_gap_eV": 4.81, "gap_type": "indirect", "valence_top_at": "M", "conduction_bottom_at": "near k = (0.64, −0.32, 0.24)", "least_direct_gap_eV": 4.9, "least_direct_gap_at": "M", "band_gap_with_spin_orbit_eV": 4.81}, "structure": {"cell": {"a": 5.257, "c": 6.795}, "sites": [["Sr", "1a", 0, 0, 0], ["Ge", "1b", 0, 0, 0.5], ["V", "2d", "1/3", "2/3", 0.2613], ["O", "2d", "1/3", "2/3", 0.0199], ["O", "6g", 0.0802, 0.3123, 0.3315]], "relaxed_in": "r²SCAN", "starting_structure": "a calculated one from the Alexandria database"}, "ground_state": {"method": "r²SCAN", "program": "dft", "energy_above_hull_meV_per_atom": 27, "band_gap_eV": 3.62, "magnetic_order": "none"}, "notes_on_the_results": {"notes": ["Spin–orbit coupling doesn't change the gap in r²SCAN on this structure, and so is taken not to change HSE06's.", "The remaining notes are on the crystal's structure and ground state.", "The crystal lies 27 meV per atom above another structure of this formula, one built by analogy with a form of SrGeP₂O₈, in space group C2/c."], "on_the_method": {"known_error": "In our tests on 35 oxides of early transition metals to which it gave over 4 eV, HSE06's gap was always wider than the measured one, mostly an edge of absorption, by 1.0 eV on average."}}, "run_times": {"this_property": ["HSE06 single point with band energies (12 atoms, 36 k-points, bands at 3 k-points): 13 s on 16 vCPUs (AMD EPYC).", "r²SCAN+SOC single point with band energies (12 atoms, 72 k-points, with a search for the band edges over many further k-points): 8 s on 16 vCPUs (AMD EPYC).", "Together these used 5.6 vCPU-minutes.", "Of these, the runs added for a study of the band edges with spin–orbit coupling (methods run: r²SCAN+SOC) used 2.1 vCPU-minutes.", "A calculation may also rest on runs that weren't added for it."]}}